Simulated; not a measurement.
{"formula": "K2OsF6", "space_group": "P-3m1", "property": "band gap", "method": {"name": "HSE06, without phonons or spin–orbit coupling", "program": "dft", "known_error": "In our one test on a magnet of a 4d or 5d metal HSE06's gap was about 2 eV wider than the measured one, and in 44 magnetic insulators of 3d metals it missed by 0.7 eV on average."}, "notes": ["Whether the gap is direct is judged in the zone of the magnetic cell, which is twice as large as the crystal's primitive cell and folds its bands.", "Spin–orbit coupling, which is left out, may change this gap.", "The remaining notes are on the crystal's structure and ground state.", "The magnetic orders were compared without spin–orbit coupling, which is strong on Os, and can change which is lowest.", "r²SCAN can choose the wrong magnetic order, or give one to a crystal that really has none."], "caution": "The crystal's structure or ground state is in some doubt; see the notes after the results.", "structure": {"cell": {"a": 5.873, "c": 4.439}, "sites": [["K", "2d", "1/3", "2/3", 0.2891], ["Os", "1a", 0, 0, 0], ["F", "6i", 0.1652, 0.8348, 0.7767]], "relaxed_in": "r²SCAN", "starting_structure": "a calculated one, made by putting other elements into a structure from the Materials Project or the Crystallography Open Database and relaxing it with the learned potential PET-OMat"}, "values": {"band_gap_eV": 2.28, "gap_type": "indirect", "least_direct_gap_eV": 2.31, "band_gap_with_spin_orbit_eV": null}, "ground_state": {"method": "r²SCAN", "program": "dft", "energy_above_hull_meV_per_atom": 0, "band_gap_eV": 0.74, "band_gap_with_spin_orbit_eV": 0.34, "magnetic_order": "antiferromagnetic", "kind_of_order_is_decided_in_this_method": false}, "notes_on_the_results": {"notes": ["HSE06 with spin–orbit coupling isn't set up here for magnets. The change that the coupling makes in r²SCAN would leave a gap of 1.88 eV, but what it does to this partly filled shell there needn't hold in HSE06.", "The remaining notes are on the crystal's structure and ground state.", "Learned potentials relaxed some other structures of this formula and put them higher, and DFT didn't calculate them, so one may still be lower.", "The magnetic order is undecided, since the lowest states are too close to rank with confidence.", "The gap depends on the order: in r²SCAN and on the same k-points, another state, with a net moment of 2.0 μB per formula unit, has a gap that is 0.08 eV narrower.", "By the formula's charges, its Os has four 5d electrons, and in an octahedron spin–orbit coupling usually leaves such an ion with no moment (J = 0). So the real crystal may well have no moments on Os, and no order of them. In our tests K₂OsBr₆ and Ba₂YIrO₆ kept their moments even with the coupling, though both are really non-magnetic (Warzanowski et al., doi:10.1103/PhysRevB.108.125120, 2023; and Hammerath et al., arXiv:1707.06027, 2017)."]}, "run_times": {"this_property": ["HSE06 single point with band energies (18 atoms, 30 k-points, bands at 6 k-points, spin-polarised): 31 s on 16 vCPUs (AMD EPYC)."]}}